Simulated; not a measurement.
{"formula": "Ni9Pt2Cu", "space_group": "P4/mmm", "property": "plasma frequency and Fermi velocity", "method": {"name": "r²SCAN", "program": "The DFT code and BoltzTraP2 26.3.1", "known_error": "In our tests on 28 metals, its plasma frequencies missed the measured ones by 13% in the median and were mostly too high, most of all in the magnets Fe and FeSn, at 1.7 and 2.6 times the measured."}, "notes": ["BoltzTraP2 interpolated the bands from 2356 irreducible k-points. The sums over the Fermi surface are at 300 K, without spin–orbit coupling. The plasma frequency is Drude's, unscreened. All electrons are taken to have one mean free path λ, which isn't calculated. Correlations that make electrons heavier are left out.", "These are the figures of the magnetic order that is given, and can change much with that order.", "The remaining notes are on the crystal's structure and ground state.", "r²SCAN can give a metal moments that are too large, or that the real one lacks, and can choose the wrong order."], "structure": {"cell": {"a": 3.6, "c": 10.646}, "sites": [["Ni", "1a", 0, 0, 0], ["Ni", "2e", 0, 0.5, 0.5], ["Ni", "2g", 0, 0, 0.3293], ["Ni", "4i", 0, 0.5, 0.1588], ["Pt", "2h", 0.5, 0.5, 0.3285], ["Cu", "1c", 0.5, 0.5, 0]], "relaxed_in": "r²SCAN", "starting_structure": "a calculated one from the Alexandria database"}, "values": {"plasma_frequency_eV": 5.58, "rms_fermi_velocity_1e5_m_per_s": 3.63, "resistivity_times_mean_free_path_1e-16_ohm_m2": 7.73, "lowest_plasma_frequency_eV": 5.57, "highest_plasma_frequency_eV": 5.58, "resistivity_times_mean_free_path_along_best_axis_1e-16_ohm_m2": 7.6, "resistivity_times_mean_free_path_along_worst_axis_1e-16_ohm_m2": 8.01, "spin_polarisation_of_current_percent": 46}, "ground_state": {"method": "r²SCAN", "program": "dft", "energy_above_hull_meV_per_atom": 29, "magnetic_order": "ferromagnetic"}, "notes_on_the_results": {"notes": ["The plasma frequency is 5.57 eV in the ab plane and 5.58 along c, with a root mean square of 5.58.", "The resistivity times λ is 7.60 × 10⁻¹⁶ Ω m² in the ab plane and 8.01 along c, with a harmonic mean of 7.73.", "The mean plasma frequency is 4.76 eV for the majority spin and 2.90 eV for the minority spin, which add in squares. In these sums the two spins have 0.16 and 0.88 states per eV and atom, with root-mean-square velocities of 8.02 and 2.05 × 10⁵ m/s. With one relaxation time, the current's spin polarisation is 46%, in favour of the majority spin."]}, "run_times": {"this_property": ["r²SCAN single point with band energies, 19 runs (12 atoms, 784 k-points, spin-polarised): from 20 s (bands at 60 k-points) to 87 s (bands at 294 k-points) on 16 vCPUs, summing to 14 min.", "BoltzTraP2, band interpolation and Boltzmann transport, 5 runs (12 atoms): from 44 s (27 bands, 355 irreducible k-points) to 77 s (27 bands, 2,356 irreducible k-points) on 4 vCPUs (Intel Xeon), summing to 4.8 min.", "Together these used 4.0 vCPU-hours."]}}